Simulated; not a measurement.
{"formula": "Mg5PaN5", "space_group": "C2/m", "property": "relaxed structure and formation energy", "method": {"name": "r²SCAN", "program": "dft", "known_error": "On compounds of Pa to Cm in our tests, with or without rVV10, it missed over 50 measured formation enthalpies by 0.07 to 0.08 eV per atom and 147 volumes by 2.2% on average. Its competing phases and elements may have used any of our builds. Put on one zero, their energies agreed within 0.13 meV per atom in nine of ten, but about one magnetic run in fifty ended in another state."}, "notes": ["A learned potential took the relaxation's first steps, and DFT finished it. No distortion of lower symmetry was looked for, except any that an order of spins or orbitals brings, so the crystal may be unstable against one.", "The values with spin–orbit coupling rest on a further run, with no atom moved. All the others leave it out. With Pa to Cm we haven't tested the coupling's effect on the formation energy against measurement, and it can differ much between functionals and between programs. The states at the Fermi level that it has with the coupling are averaged over about 0.1 eV.", "The hull is built from a list of measured and predicted phases of these elements, in the same method. Most of those were relaxed by a learned potential and then loosely by DFT, which in a few left the potential's cell as it was.", "In our tests the cohesive energies of Th to Cm missed by up to 1 eV per atom.", "A label such as Mg1 counts that element's sites, in the structure's order.", "The formation energy is relative to hcp Mg, tetragonal Pa and N₂ molecules.", "Our list of phases has no other structure of this formula, so none was compared.", "Few compounds of Pa have been made, so a missing competing phase is likelier than usual.", "Protactinium has no stable isotope, so this crystal is radioactive.", "With spin–orbit coupling a gap in r²SCAN is usually too narrow, so it needn't be nearer the real one than the gap without."], "caution": "Some of these results are doubtful; see the notes after them.", "values": {"formation_energy_eV_per_atom": -1.127, "energy_above_hull_meV_per_atom": 69, "cohesive_energy_eV_per_atom": 4.66, "band_gap_eV": 0.14, "gap_is_direct": true, "least_direct_gap_eV": 0.14, "density_g_per_cm3": 4.95, "volume_Å3_per_atom": 12.9, "magnetic_order": "none", "formation_energy_with_spin_orbit_eV_per_atom": -1.138, "band_gap_with_spin_orbit_eV": 0.0, "states_at_fermi_level_with_spin_orbit_per_eV_per_atom": 0.02, "dimensions_of_bonding": 3, "is_polar": false, "nearest_neighbours_Å": {"Mg–N": 2.08, "Pa–N": 2.22}, "neighbours": {"Mg1": "4 N (2 at 2.16 and 2 at 2.35 Å) [MgN₄ square]", "Mg2": "5 N at 2.08 to 2.48 Å [MgN₅ square pyramid]", "Mg3": "5 N at 2.20 to 2.41 Å [MgN₅ square pyramid]", "Pa": "6 N (2 at 2.22, 2 at 2.28 and 2 at 2.31 Å) [PaN₆ octahedron]", "N1": "2 Pa at 2.22 Å and 4 Mg (2 at 2.41 and 2 at 2.48 Å)", "N2": "5 Mg at 2.08 to 2.24 Å and 1 Pa at 2.31 Å", "N3": "5 Mg at 2.11 to 2.35 Å and 1 Pa at 2.28 Å"}, "shortest_distances_of_other_pairs_Å": {"Mg–Mg": 2.91, "Mg–Pa": 3.13}, "lowest_mixture_of_other_formulas": [{"formula": "Mg2PaN3", "space_group": "Immm", "share_of_atoms": 0.545, "formation_energy_eV_per_atom": -1.424, "structure_is_by_analogy": true}, {"formula": "Mg3N2", "space_group": "Ia-3", "share_of_atoms": 0.455, "formation_energy_eV_per_atom": -0.922, "structure_is_from": "the Materials Project"}], "energy_above_that_mixture_meV_per_atom": 69}, "structure": {"cell": {"a": 10.515, "b": 4.441, "c": 6.442, "beta": 109.41}, "sites": [["Mg", "2a", 0, 0, 0], ["Mg", "4i", 0.2999, 0, 0.1617], ["Mg", "4i", 0.315, 0, 0.6421], ["Pa", "2c", 0, 0, 0.5], ["N", "2d", 0, 0.5, 0.5], ["N", "4i", 0.1561, 0, 0.3185], ["N", "4i", 0.1679, 0, 0.8336]], "relaxed_in": "r²SCAN", "before_relaxation": {"source": "a calculated one from the Alexandria database", "space_group": "C2/m", "cell": {"a": 10.564, "b": 4.47, "c": 6.475, "beta": 109.42}, "sites": [["Mg", "2a", 0, 0, 0], ["Mg", "4i", 0.3009, 0, 0.1621], ["Mg", "4i", 0.316, 0, 0.6433], ["Pa", "2c", 0, 0, 0.5], ["N", "2d", 0, 0.5, 0.5], ["N", "4i", 0.1555, 0, 0.3187], ["N", "4i", 0.168, 0, 0.8325]]}}, "notes_on_the_results": {"notes": ["With a gap as narrow as this crystal's, r²SCAN can put the wrong valley lowest, as it does in Ge.", "Through its 4 N, Mg1 shares edges with 2 Mg and 2 Pa, and corners with 12 Mg (Mg–N–Mg 97 to 180°). Through its 5 N, Mg2 shares edges with 6 Mg and 2 Pa, and corners with 7 Mg (Mg–N–Mg 97 to 180°) and 2 Pa. Through its 5 N, Mg3 shares edges with 5 Mg and 3 Pa, and corners with 9 Mg (Mg–N–Mg 98 to 180°). Through its 6 N, Pa shares edges with 12 Mg, and corners with 4 Mg and 2 Pa (Pa–N–Pa 180°).", "No moments survive from a start with parallel spins.", "The band gap is direct, at Γ.", "With spin–orbit coupling any gap is at most 0.01 eV.", "In r²SCAN, a gap as narrow as this crystal's is often half the real one, or less."]}, "run_times": {"relaxation_and_ground_state": ["The learned potential PET-MAD, first guess at the structure, which DFT may not use (11 atoms): 14 s on 4 vCPUs (AMD EPYC).", "r²SCAN single point, 5 runs (11 atoms): from 10 s (100 k-points, light settings) to 24 s (288 k-points) on 4 vCPUs (Intel Xeon), summing to 83 s.", "r²SCAN relaxation (11 atoms, 135 k-points, 7 steps): 10 s on 16 vCPUs (Intel Xeon).", "r²SCAN single point with band energies (11 atoms, 200 k-points, bands at 282 k-points): 20 s on 16 vCPUs (Intel Xeon).", "r²SCAN single point with band energies (11 atoms, 200 k-points, bands at 5 k-points): 17 s on 4 vCPUs (Intel Xeon).", "r²SCAN+SOC single point with band energies (11 atoms, 100 k-points, bands at 10 k-points): 9 s on 16 vCPUs (Intel Xeon).", "r²SCAN+SOC single point with density of states (11 atoms, 135 k-points, 1,080-point k-mesh for the density of states): 68 s on 16 vCPUs (Intel Xeon).", "Together these used 36 vCPU-minutes."]}}